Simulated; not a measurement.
{"material": "amorphous La₅₁Nb₄₉ oxide", "nominal_atomic_percent": {"La": 17.06, "Nb": 16.39, "O": 66.56}, "how_its_cells_were_made": "The learned potential PET-MAD-S 1.6 cooled 6 melts of about 102 atoms (starting temperature 3600 to 4300 K) at 80 to 94 K/ps, with its pressure corrected to DFT's, to 45% of their starting temperature, and then to 300 K in a few ps. VASP, in r²SCAN+rVV10 without spin, then relaxed each glass's atoms and volume at 0 K. Springs kept the hot anions from pairing. So fast a quench leaves more disorder than a real glass has, and the composition may really crystallise or unmix.", "cells": 6, "density": {"method": "The volume that VASP's r²SCAN+rVV10 gave after the learned potential's quench.", "known_error": "It was 4% from the measured density (root mean square) in 45 oxide glasses and dense films.", "g_per_cm3": 5.56}, "thermal_conductivity": {"method": "Calculated by the harmonic theory of Allen and Feldman, in r²SCAN+rVV10 without spin, by our plane-wave PAW DFT code. That relaxed each cell's atoms again at its volume, to 0.003 eV/Å, and found its force constants by perturbation theory, at 500 eV and Γ. They were interpolated to 4×4×4 wavevectors, with the long-ranged forces of the Born charges. A mode's diffusivity sums its couplings to the others by the heat flux, and we gave that sum's delta function a Gaussian's standard deviation of 0.93 to 0.96 meV, which is four spacings of the lower half of the modes. The modes have Bose–Einstein statistics, and the structure is frozen at every temperature. Anharmonicity, the long free paths of sound waves, any electrons' heat and a film's interfaces are left out.", "known_error": "It usually reads low, and it failed its check on films. For about 55 bulk oxide glasses at room temperature, it gave a median 0.8 of the measured value, and 0.65 to 1.1 for eight in ten. About a quarter of those were measured as diffusivities, which we multiplied by our own heat capacities. For 19 oxide and nitride films the median was 0.8 too, but that range was 0.5 to 1.6, and it predicted the changes between one laboratory's films no better than assuming none. In–Zn and In–Ga–Zn oxides read 0.45 to 0.75, and no oxide of Hf or Zr could be checked. Other temperatures are nearly unchecked, and the cold values can be much lower still, as Si₃N₄'s was at 100 K.", "numerical_tests": "In tests on three to fourteen oxide cells each, other k-points, a higher cutoff or HSE06 moved the value at 300 K by under 2%. Twice the atoms moved Al₂O₃'s by 2%, and SiO₂'s by −1 ± 8%. VASP's force constants, with our own sum, agreed within 3% in two cells.", "cautions": ["Some of these results are doubtful; see the notes after them."], "at_300_k_w_per_m_k": 0.714, "its_standard_error_over_the_cells": 0.01, "by_cell_at_300_k_w_per_m_k": {"1": 0.703, "2": 0.69, "3": 0.753, "4": 0.697, "5": 0.736, "6": 0.707}, "thermal_diffusivity_at_300_k_mm2_per_s": 0.326, "by_temperature_w_per_m_k": {"100 K": 0.393, "150 K": 0.518, "200 K": 0.606, "250 K": 0.669, "300 K": 0.714, "400 K": 0.771, "500 K": 0.803, "600 K": 0.822}, "notes_on_the_results": {"cautions": ["In cells 2, 3 and 5, some interpolated modes away from Γ are imaginary, and are left out."]}}, "minimum_thermal_conductivity": {"method": "Cahill and Pohl's formula, for comparison, with the speeds of sound from Voigt's averages of VASP's r²SCAN+rVV10 elastic constants. For those a learned potential proposed how the ions follow a strain.", "known_error": "For about 75 oxides and nitrides, the value at 300 K was a median 1.0 times the measured one, and 0.7 to 1.6 for eight in ten. Such cells' Young's moduli average about a fifth under the measured ones, so the speeds are probably a tenth low.", "longitudinal_and_transverse_speeds_km_per_s": [4.58, 2.25], "at_300_k_w_per_m_k": 0.77, "at_high_temperature_w_per_m_k": 0.84}, "thermodynamics": {"method": "Our harmonic sums over the same r²SCAN+rVV10 modes of our DFT code, at constant volume.", "known_error": "They weren't checked against measurements. They leave out anharmonicity, expansion, the glass transition and the configurational entropy.", "heat_capacity_j_per_g_k": {"100 K": 0.184, "150 K": 0.263, "200 K": 0.321, "250 K": 0.363, "300 K": 0.394, "400 K": 0.432, "500 K": 0.454, "600 K": 0.468}, "vibrational_entropy_at_300_k_j_per_k_and_mole_of_atoms": 22.5, "zero_point_energy_mev_per_atom": 62.6}, "vibrations": {"method": "Our sums over the same harmonic r²SCAN+rVV10 modes and Allen–Feldman diffusivities of our DFT code, with the cells pooled. A participation ratio is 1 where all atoms share a mode's energy equally.", "known_error": "They weren't checked against measurements. In four cells of various glasses, VASP's wavenumbers agreed within about 5 cm⁻¹ (root mean square). So small a cell describes the lowest band poorly, and overstates a localised mode's participation ratio.", "columns": ["per cent of the modes", "their mean diffusivity in mm²/s", "per cent of the conductivity at 300 K", "their mean participation ratio at Γ", "per cent of the infrared intensity at Γ, by the Born charges of every cell"], "by_wavenumber_per_cm": {"0 to 50": [2.9, 0.731, 8.2, 0.19, 0.3], "50 to 100": [9.5, 0.479, 17.7, 0.25, 1.6], "100 to 150": [11.0, 0.385, 16.1, 0.33, 4.1], "150 to 200": [10.0, 0.307, 11.4, 0.42, 6.4], "200 to 250": [9.3, 0.256, 8.5, 0.42, 6.5], "250 to 300": [8.6, 0.243, 7.0, 0.39, 7.8], "300 to 350": [8.1, 0.274, 7.1, 0.37, 10.7], "350 to 400": [7.3, 0.27, 6.0, 0.34, 9.1], "400 to 450": [5.8, 0.265, 4.3, 0.3, 6.2], "450 to 500": [4.8, 0.248, 3.1, 0.23, 5.8], "500 to 550": [3.5, 0.242, 2.0, 0.18, 7.1], "550 to 600": [3.5, 0.25, 1.9, 0.19, 8.2], "600 to 650": [3.7, 0.268, 2.0, 0.22, 10.3], "650 to 700": [3.2, 0.349, 2.0, 0.24, 7.4], "700 to 750": [2.3, 0.407, 1.5, 0.21, 4.3], "750 to 800": [2.8, 0.235, 0.9, 0.18, 2.0], "800 to 850": [2.5, 0.116, 0.4, 0.12, 1.4], "850 to 900": [1.0, 0.063, 0.1, 0.05, 0.8], "900 to 950": [0.1, 0.006, 0.0, 0.03, 0.1]}}, "dielectric_response": {"method": "Perturbation theory in r²SCAN+rVV10 by our DFT code, on a shifted 2×2×2 mesh, with the ions' part from the harmonic modes at Γ. One soft mode can dominate that part in a cell, so these are medians over every cell.", "known_error": "These weren't themselves checked against measurements. In 356 oxide cells both constants were a median 2% above those of a method in VASP, whose static constant erred by about 25% against measured oxides. That one was 1.6 to 1.8 times too high for five of nine films with much La or Zr, and only 0.4 to 0.6 of the four highest measured constants, those of Nb₂O₅, SrTa₂O₆, LaLuO₃ and a bismuth borate.", "electronic_dielectric_constant": 4.35, "static_dielectric_constant": 23.3, "mean_born_charges_e": {"La": 4.38, "Nb": 5.47, "O": -2.46}}, "run_times": ["r²SCAN+rVV10 relaxation, perturbation theory with a field and Allen–Feldman sums in our DFT code, 6 runs (101 to 102 atoms): 640 to 829 s each on 16 vCPUs (AMD EPYC)."]}